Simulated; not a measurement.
{"formula": "VAuGa", "space_group": "C2/m", "property": "electric field gradients and quadrupole couplings", "method": {"name": "r²SCAN", "program": "dft", "known_error": "These runs use the DFT code's usual PAW data, as the ground state did."}, "notes": ["The gradients are for atoms at rest. Vzz is the tensor's principal value of largest size. A coupling is the size of eQVzz/h, for the isotope's tabulated quadrupole moment Q (Stone, IAEA, INDC(NDS)-0833, 2021). A site's number counts its element's sites in the structure's order.", "Spin–orbit coupling is left out, which can move the gradients at and beside Au. In our tests it moved some heavy elements' by next to nothing, and Bi's in Bi₂Se₃ by over half.", "The gradients are those of the magnetic state, whose order, uneven filling of the orbitals or slight distortion can give a site a gradient or an asymmetry that the structure's symmetry forbids. Where it makes a site's atoms differ, the largest is given. An NQR line leaves out the hyperfine field of that order, which would split it.", "The remaining notes are on the crystal's structure and ground state.", "r²SCAN can give a metal moments that are too large, or that the real one lacks, and can choose the wrong order.", "r²SCAN's large moments on V made several metals' volumes over 5% too large in our tests."], "caution": "Some of these results are doubtful; see the notes after them.", "structure": {"cell": {"a": 12.911, "b": 3.625, "c": 4.043, "beta": 96.11}, "sites": [["V", "2a", 0, 0, 0], ["V", "2d", 0, 0.5, 0.5], ["Au", "4i", 0.164, 0, 0.5743], ["Ga", "4i", 0.3459, 0, 0.9383]], "relaxed_in": "r²SCAN", "starting_structure": "a calculated one from the Alexandria database"}, "values": {"sites": {"V1": {"Vzz_1e21_V_per_m2": 1.18, "asymmetry": 0.96, "isotope": "51V", "quadrupole_coupling_size_MHz": 1.48, "highest_NQR_line_MHz": 0.286}, "V2": {"Vzz_1e21_V_per_m2": 1.13, "asymmetry": 0.29, "isotope": "51V", "quadrupole_coupling_size_MHz": 1.42, "highest_NQR_line_MHz": 0.301}, "Au": {"Vzz_1e21_V_per_m2": -20.4, "asymmetry": 0.41, "Vzz_axis": "towards a neighbouring Ga", "isotope": "197Au", "quadrupole_coupling_size_MHz": 270, "highest_NQR_line_MHz": 139}, "Ga": {"Vzz_1e21_V_per_m2": -5.82, "asymmetry": 0.13, "isotope": "69Ga", "quadrupole_coupling_size_MHz": 24.1, "highest_NQR_line_MHz": 12.1}}}, "ground_state": {"method": "r²SCAN", "program": "dft", "energy_above_hull_meV_per_atom": 0, "magnetic_order": "antiferromagnetic"}, "notes_on_the_results": {"notes": ["By Löwdin's projections in the DFT code, Au's d orbitals hold 9.55 electrons, and dxy + dx²−y² − (dxz + dyz)/2 − dz² is +0.02, with z along the axis of Vzz. These counts move charge from anions to cations, so they compare only between sites with like neighbours, and to about 0.03 electron. A positive imbalance makes Vzz more positive, but uneven p orbitals, which aren't counted, often outweigh it.", "The gradient at Au is less sure than the known error says. Those of linear gold(I) were 11 to 38% too small, and those of square-planar gold(III) up to 1.9 mm/s off, most of all where the measured one is near zero.", "At V1, V2 and Ga, a coarser mesh of k-points may change the gradient by up to a quarter, or by 0.04 × 10²¹ V/m² where it is small.", "Where the asymmetry is near 1, Vzz's sign and axis say little."]}, "run_times": {"this_property": ["r²SCAN single point with electric field gradients, 3 runs (12 atoms, 1,040 k-points, spin-polarised): 78 s to 3.2 min each on 16 vCPUs (Intel Xeon), summing to 6.6 min.", "r²SCAN search for the lowest filling of the orbitals with electric field gradients (12 atoms, 1,040 k-points, spin-polarised): 3.2 min on 16 vCPUs (Intel Xeon).", "r²SCAN single point with electric field gradients on a coarser k-mesh as a check (12 atoms, 480 k-points, spin-polarised): 54 s on 16 vCPUs (Intel Xeon).", "r²SCAN single point (12 atoms, 486 k-points, spin-polarised): 64 s on 16 vCPUs (AMD EPYC).", "Together these used 3.1 vCPU-hours."]}}